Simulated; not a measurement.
{"formula": "MnFe2O4", "space_group": "Fd-3m", "property": "the elastic constants, and the bulk, shear and Young's moduli, in a hybrid", "method": {"name": "small strains in a hybrid, starting from the crystal as relaxed in B3LYP", "program": "dft", "run_in": "B3LYP", "as_run": ["The DFT code strained the relaxed crystal in B3LYP. Its stresses aren't corrected for its coarse k-mesh, since r²SCAN may not hold this insulator's state."], "in_general": "The crystal is strained slightly along each independent direction, in the hybrid that relaxed it and its own magnetic order. Each cell's atoms are relaxed on a coarse k-mesh, and r²SCAN's change of stress on a fine one corrects for that, except in a magnetic or correlated insulator, or where a strain nearly closes r²SCAN's gap. The moduli are Hill's means at 0 K. The DFT code relaxes the crystal and each strained cell's atoms, and gives the stresses. Our own scripts combine them and fit the constants.", "caveats": ["It is calculated as a normal spinel, with all the Mn on the tetrahedral sites. Real samples are partly inverted."]}, "caution": "Some of these results are doubtful; see the notes after them.", "values": {"bulk_modulus_in_GPa": 164, "shear_modulus_in_GPa": 68, "Young's_modulus_in_GPa": 179}, "structure": {"origin_choice": 2, "cell": {"a": 8.569}, "sites": [["Mn", "8a", 0.125, 0.125, 0.125], ["Fe", "16d", 0.5, 0.5, 0.5], ["O", "32e", 0.261, 0.261, 0.261]], "relaxed_in": "B3LYP", "starting_structure": "a measured one from the Crystallography Open Database"}, "notes_on_the_results": {"notes": ["The DFT code strained the relaxed crystal in B3LYP. Its stresses aren't corrected for its coarse k-mesh, since r²SCAN may not hold this insulator's state.", "Elastic constants in GPa (atoms relaxed under strains of about 1%): C₁₁ = 224, C₁₂ = 134, C₄₄ = 88.7.", "A polycrystal, by Hill's mean: bulk modulus 164 GPa, shear modulus 67.8 GPa, Young's modulus 179 GPa, Poisson's ratio 0.32."]}, "run_times": {"this_calculation": ["B3LYP relaxation in a fixed cell for the elastic constants, 3 runs (14 atoms, 4×4×4 k-mesh, spin-polarised): from 54 s (1 step) to 7.8 min (5 steps) on 16 vCPUs, summing to 16 min."]}}